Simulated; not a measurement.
{"step": "CH3CHCH2* → CH3CHCH* + H*", "face": "Ru(0001)", "about": "Part of a network of reactions for the thermal atomic layer deposition of Ru on itself. The slab was cut from the crystal at rev-vdW-DF2's lattice (a = 2.711, c = 4.276 Å), and is 6.4 Å thick, with its lowest 50% of atoms held. In rev-vdW-DF2's tests of this slab with Cl, CO and an adatom, a finer k-mesh than the energies' moved an energy of adsorption by up to 0.01 eV (0.5%), a wider cell (where the site was the same) by 0.01 eV (0.6%), and more held layers by 0.07 eV (3.3%), where the percentages are of those energies' mean size.", "method": "Plane-wave PAW DFT in our DFT code. rev-vdW-DF2 made the structures and vibrations, from starts that learned potentials proposed, and r²SCAN+rVV10, optB88-vdW and RPBE are single points on those structures. optB88-vdW is close kin to rev-vdW-DF2, so their agreement shows little, and RPBE has no dispersion, so it binds large fragments too weakly. A star marks what is adsorbed. Each fragment is alone in its cell on a clean face, where a film that grows is crowded and rough. Energies are electronic, with no zero-point energy unless they say so. The slab is Ru64, with its lowest 32 atoms held, in a cell of 1.02 nm² by 25 Å, with a dipole correction. Its k-mesh is 2×2 shifted for structures and 3×3 shifted for energies, which are extrapolated from a Gaussian smearing of 0.2 eV. Each energy had a search for lower electronic states. rev-vdW-DF2's also tested for a magnet, and the other methods have spin only where it found one. Wavenumbers are with the slab held still, so by the reduced mass the stretch of a bond to one of its atoms is too low, by up to about half where that atom is much the lighter. Reactants and products are each at their lowest found, and apart, from runs that aren't among those timed here. Free molecules and solids were relaxed in rev-vdW-DF2 too, in cells and meshes of their own, and each method has one cutoff for them and the slab. Atoms count as bonded within 1.22 times the sum of their covalent radii plus 0.1 Å, and hollows of different stacking aren't told apart.", "search": "The learned potential PET-MAD began 18 scans and 40 guesses with the bonds half made, and refined the lowest, which it also tried at 24 other places. DFT tried 3 of the lowest paths, and a lower one may exist. Moves between sites and conformers are taken to be faster than the step. One calculator jumped between all these structures, which is the likely cause of any warning on its trajectory's energy.", "known_errors": ["Against 15 barriers of small molecules on Ru, Rh, Ir and NiAl, derived from measurements (three are those of functionals that match molecular beams, one of them RPBE), the mean absolute error was 0.41 eV (46% of the mean size) in rev-vdW-DF2, 0.50 (55%) in r²SCAN+rVV10, 0.35 (39%) in optB88-vdW and 0.16 (18%) in RPBE. On average rev-vdW-DF2 put the 7 from the gas 0.56 eV (77%) too low, the 5 splittings on the surface 0.29 eV (31%) too low and the 3 recombinations 0.28 eV (22%) too high. In rev-vdW-DF2, 29 differences between them of over 0.2 eV (0.87 on average) were 58% off, and 86% had the right sign. So rev-vdW-DF2 missed our pass mark (0.2 eV and 25%, with differences under 50% off and 85% right in sign). RPBE met it. Trends between faces are barely tested. No measured case had a halogen, a precursor or a large ligand, or was on Mo or a silicide.", "A random 162 steps were searched again on PET-MAD alone, about three times as hard and from another seed. In rev-vdW-DF2 its top was over 0.1 eV lower (about 14% of a typical barrier) in 24, and that much higher in 11. Only 10 of the lower ones were converged saddles that lead to the products, and those were at most 0.5 eV lower.", "As a test of the program alone, VASP made r²SCAN+rVV10 single points on the same structures for 1099 steps of smaller fragments without spin. Its barriers differed from our DFT code's by a mean 0.004 eV (0.6% of their mean size), and by at most 0.03."], "outcome": "The top is a saddle that was converged on DFT's forces, with a negative curvature along its mode. DFT relaxations from its two sides gave the structures before and after it. Those could stop at 0.05 eV/Å, so either may be a shelf and no true minimum.", "top_above_the_reactants_eV": {"rev-vdW-DF2": 0.24, "r²SCAN+rVV10": 0.24, "optB88-vdW": 0.29, "RPBE": 0.25, "range": "0.05 eV, 20% of their mean size (0.05 eV without RPBE)"}, "top_above_the_free_molecule_eV": {"rev-vdW-DF2": -1.21, "r²SCAN+rVV10": -1.5, "optB88-vdW": -1.03, "RPBE": -0.1, "range": "1.40 eV, 146% of their mean size (0.47 eV without RPBE)", "signs": "agree"}, "reaction_energy_eV": {"rev-vdW-DF2": -0.37, "r²SCAN+rVV10": -0.39, "optB88-vdW": -0.31, "RPBE": -0.35, "range": "0.08 eV, 23% of their mean size (0.08 eV without RPBE)", "signs": "agree"}, "rates": {"about": "By transition-state theory, at kT/h over the highest in free energy of the top and the two sides, with no tunnelling, diffusion or count of equivalent paths. Where two fragments meet, a constant is per site, and is to be multiplied by both coverages. The adsorbate's atoms vibrate harmonically on a rigid slab, with imaginary modes and those under 50 cm⁻¹ raised to that, which understates the entropy of what is loosely bound.", "°C": [200, 300, 400], "forward": {"rev-vdW-DF2_zero_point_change_to_the_top_eV": -0.13, "rev-vdW-DF2_prefactor_over_the_top_at_300_°C_per_s": "7.2e+12", "log10_rate_constant_per_s": {"rev-vdW-DF2": [11.6, 11.9, 12.1], "r²SCAN+rVV10": [11.6, 11.9, 12.1], "optB88-vdW": [11.1, 11.5, 11.7], "RPBE": [11.5, 11.8, 12.0], "range": [0.5, 0.4, 0.4], "range_without_RPBE": [0.5, 0.4, 0.4]}}, "backward": {"rev-vdW-DF2_zero_point_change_to_the_top_eV": 0.0, "rev-vdW-DF2_prefactor_over_the_top_at_300_°C_per_s": "8.8e+12", "log10_rate_constant_per_s": {"rev-vdW-DF2": [6.5, 7.7, 8.5], "r²SCAN+rVV10": [6.1, 7.4, 8.2], "optB88-vdW": [6.5, 7.7, 8.5], "RPBE": [6.5, 7.7, 8.5], "range": [0.4, 0.3, 0.3], "range_without_RPBE": [0.4, 0.3, 0.3]}}, "from_the_gas": {"about": "Of an ideal gas that is trapped at every collision, and then either leaves or takes this step, on 15 sites a nm².", "collisions_per_site_and_s_at_10_Pa": [12000.0, 11000.0, 10000.0], "log10_chance_per_collision": {"rev-vdW-DF2": [0.0, 0.0, 0.0], "r²SCAN+rVV10": [0.0, 0.0, 0.0], "optB88-vdW": [0.0, 0.0, 0.0], "RPBE": [-2.2, -2.6, -2.8], "range": [2.2, 2.6, 2.8], "range_without_RPBE": [0.0, 0.0, 0.0]}}}, "in_rev-vdW-DF2": {"apart": {"CH3CHCH2*": "C to 3 Ru; H to 1 Ru; C to 1 Ru", "CH3CHCH*": "C to 3 Ru; H to 1 Ru; C to 1 Ru", "H*": "H to 3 Ru"}, "along_the_path": {"before": {"eV_against_the_top_on_the_structures_mesh": -0.27, "parting_C1–H2_Å": 1.15, "bonded": "C to 3 Ru; H to 1 Ru; C to 1 Ru"}, "top": {"eV_against_the_top_on_the_structures_mesh": 0.0, "parting_C1–H2_Å": 1.56, "bonded": "C to 3 Ru; H to 1 Ru (×2); C to 1 Ru"}, "after": {"eV_against_the_top_on_the_structures_mesh": -0.59, "parting_C1–H2_Å": 3.07, "bonded": "C to 3 Ru; H to 3 Ru; H to 1 Ru; C to 1 Ru"}}, "at_the_top": {"bonds_to_the_slab_Å": {"C1–Ru(s)": [2.08, 2.15, 2.23], "H2–Ru(s)": [1.68], "H3–Ru(s)": [1.93], "C4–Ru(s)": [2.22]}, "own_bonds_Å": {"C1–H3": 1.18, "C1–C4": 1.44, "C4–H5": 1.1, "C4–C6": 1.51, "C6–H7": 1.1, "C6–H8": 1.1, "C6–H9": 1.1}, "bader_charge_e": -0.37, "bader_charges_e": {"C1": -0.36, "H2": -0.04, "H3": 0.02, "C4": -0.08, "H5": 0.04, "C6": 0.03, "H7": 0.01, "H8": 0.0, "H9": 0.02}, "work_function_eV": {"clean": 5.3, "with_it": 4.7}, "d_band_centre_of_the_bonded_atoms_when_clean_eV": -1.46, "largest_move_of_a_slab_atom_Å": 0.1, "wavenumbers_cm-1": "812i 75 133 207 247 267 346 415 474 591 793 841 908 997 1042 1168 1215 1329 1350 1413 1429 1804 2215 2903 2962 2996 3007", "structure_Å": "C1 0.00 0.00 1.50; H2 -0.15 1.53 1.76; H3 -1.02 -0.46 1.87; C4 1.12 -0.51 2.24; H5 1.87 0.22 2.54; C6 0.99 -1.70 3.17; H7 0.71 -1.36 4.18; H8 0.23 -2.41 2.81; H9 1.94 -2.24 3.25; Ru(s) -1.42 -0.88 0.03; Ru(s) 1.34 -0.88 0.07; Ru(s) -0.04 1.53 0.09"}}, "notes": ["No barrier was sought between the gas and its adsorbed state."], "run_times": ["a search for a fragment's poses with the learned potential PET-MAD (73 atoms): 135 s on 16 vCPUs (AMD EPYC).", "a search for a step's saddles with the learned potential PET-MAD (73 atoms): 493 s on 16 vCPUs (AMD EPYC).", "rev-vdW-DF2 search for a saddle and its ends in our DFT code, with the learned potential PET-MAD choosing the steps (73 atoms): 543 s on 16 vCPUs (AMD EPYC).", "rev-vdW-DF2 relaxation of a slab in our DFT code (64 atoms): 29 s on 16 vCPUs (AMD EPYC).", "rev-vdW-DF2 single point on a slab in our DFT code, with a search for lower electronic states, 3 runs (64 to 73 atoms): 18 to 319 s each on 16 vCPUs (AMD EPYC).", "r²SCAN+rVV10 single point on a slab in our DFT code, with a search for lower electronic states, 2 runs (64 to 73 atoms): 115 to 127 s each on 16 vCPUs (AMD EPYC).", "optB88-vdW single point on a slab in our DFT code, with a search for lower electronic states, 2 runs (64 to 73 atoms): 35 to 55 s each on 16 vCPUs (AMD EPYC).", "RPBE single point on a slab in our DFT code, with a search for lower electronic states, 2 runs (64 to 73 atoms): 31 to 36 s each on 16 vCPUs (AMD EPYC).", "rev-vdW-DF2 force constants of an adsorbate by finite differences in our DFT code, 2 runs (73 atoms): 273 to 328 s each on 16 vCPUs (AMD EPYC)."]}